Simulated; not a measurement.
{"formula": "NiFeGaO4", "space_group": "P4_122", "property": "electronic permittivity and Born charges", "method": {"name": "HSE06 perturbation theory, with the ions held, on the structure from r²SCAN+U (U = 2.4 eV on Ni and 2.5 eV on Fe), in its magnetic order and averaged over that order's domains", "program": "dft", "known_error": "In our tests of HSE06 on 15 magnetic insulators, beside four in which it gave no value or didn't finish, the electronic permittivity was typically 6% from the measured one, and no crystal's mean error was much over 10%, except in two compounds of Eu, whose values were 20 and 51% too high."}, "notes": ["The indices and the reflectance, at normal incidence, hold well below the gap and above the vibrations, and the polarisability is by Clausius and Mossotti's relation. A single permittivity is a mean over directions, and the single index and the reflectance follow from the mean electronic permittivity. The principal indices are listed lowest first, and the birefringence is their spread.", "Tensors have x along a and y in the plane of a and b, and a Born tensor is that of the atom at its site's listed position, with a row for each direction of the field. An element's sites are numbered in the structure's order.", "The structure's stability wasn't tested in HSE06.", "The remaining notes are on the crystal's structure and ground state.", "In our tests on oxides, the gap in r²SCAN with a U missed measured ones by 0.5 eV on average, and was about as often too wide as too narrow.", "r²SCAN+U can choose the wrong magnetic order, or give one to a crystal that really has none."], "structure": {"cell": {"a": 5.891, "c": 8.324}, "sites": [["Ni", "4a", 0, 0.2459, 0], ["Fe", "4b", 0.5, 0.2397, 0], ["Ga", "4c", 0.2518, 0.2518, 0.375], ["O", "8d", 0.0078, 0.2546, 0.7519], ["O", "8d", 0.2558, 0.4896, 0.993]], "relaxed_in": "r²SCAN+U (U = 2.4 eV on Ni and 2.5 eV on Fe)", "starting_structure": "a guess, made by putting other elements into another crystal's structure, and relaxing or resizing it with learned potentials"}, "values": {"electronic_permittivity": 4.47, "refractive_index": 2.11, "principal_refractive_indices": [2.107, 2.116, 2.116], "birefringence": 0.009, "reflectance_below_the_gap": 0.128, "electronic_polarisability_Å3_per_formula_unit": 9.24, "electronic_permittivity_tensor": [[4.48, 0, 0], [0, 4.48, 0], [0, 0, 4.44]], "born_charges_e": [{"site": "Ni", "mean": 1.86, "tensor": [[2.02, 0, -0.16], [0, 1.68, 0], [-0.13, 0, 1.88]]}, {"site": "Fe", "mean": 3.65, "tensor": [[3.78, 0, 0.38], [0, 3.56, 0], [0.41, 0, 3.61]]}, {"site": "Ga", "mean": 3.23, "tensor": [[3.24, -0.06, 0.16], [-0.06, 3.24, -0.16], [-0.1, 0.1, 3.23]]}, {"site": "O1", "mean": -2.13, "tensor": [[-2.47, -0.26, -0.32], [-0.19, -1.97, 0.02], [-0.36, 0.01, -1.95]]}, {"site": "O2", "mean": -2.24, "tensor": [[-1.93, 0.15, -0.07], [0.22, -2.38, -0.31], [-0.05, -0.26, -2.41]]}]}, "ground_state": {"method": "r²SCAN+U", "program": "dft", "energy_above_hull_meV_per_atom": 16, "magnetic_order": "antiferromagnetic"}, "run_times": {"this_property": ["HSE06 single point (56 atoms, 3×3×3 k-mesh, spin-polarised): 4.2 min on 16 vCPUs (Intel Xeon).", "HSE06 DFPT permittivity and Born charges with their ground state (56 atoms, 3×3×3 k-mesh, further k-points of its own for the field's response, spin-polarised): 33 min on 32 vCPUs (AMD EPYC).", "Together these used 19 vCPU-hours."]}}